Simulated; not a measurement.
{"material": "amorphous Sc₀.₆La₀.₄O₁.₅ on 4H-SiC", "family": "amorphous insulators on GaN and silicon carbide", "design": {"channel": "4H-SiC", "host": "Sc", "guest": "La", "share": 0.4, "nitrogen": 0}, "what": "one periodic stack of partly crystallised Sc₀.₆La₀.₄O₁.₅ and 4H-SiC(0001), with two interfaces", "formula": "La15Sc23C120H24O69Si120", "method": "Quenched from the melt with the learned potential PET-MAD, and partly relaxed in r²SCAN with the channel's inner planes held. The barriers use this stack's line-up, HSE06 edges for the channel, and dielectric-dependent PBE0 edges for the vibrating glass. The channel is two mirrored halves, whose backs are capped with hydrogen and face each other across a gap.", "check_against_measurements": {"summary": "Barriers for holes were compared with 18 photoemission values from three groups, mostly of simple oxides on GaN. A change of insulator within one group's values was 0.63 eV off, against 1.03 eV for predicting no change, but among the metal oxides alone it was hardly better than predicting no change. Barriers for electrons failed the same check (1.6 eV off, no better than no change), and oxynitrides, the interface's own dipole and the other properties are unchecked.", "properties": {"barrier for holes": {"bar": "missed, with an error in a change of 0.63 eV, where 0.5 was allowed and predicting no change gives 1.03", "least_change_taken_as_resolved": "0.65 eV"}}, "failed": {"barrier for electrons": "an error in a change of 1.63 eV, against a bar of 0.50 and 1.60 for predicting no change"}}, "known_limit": "Against 12 measured cases on GaN and SiC, ten of this method's conduction edges were within about 0.8 eV, as often high as low. MgO's was about 3 eV too low, and that of an oxide of Al and Ti 1.5 eV too high. So a change in the barrier for electrons between insulators was no better than predicting none.", "caveats": ["By our own rule, a cell is partly crystallised if its cations' strongest Bragg peak is over half a perfect crystal's. Glassy ones have 0.15 to 0.4 of it, and some lie between.", "The hybrid's gaps of these glasses can miss those of real films by about 2 eV either way. Silica's is 9.9 eV against a measured 8.9 (Afanas'ev and Stesmans, 2000), and MgO's barriers on GaN are 2.3 eV for holes and 0.1 for electrons, against a measured 1.2 and 2.8 (Supardan and colleagues, 2019)."], "quench_ps": 13.8, "partly_crystallised": true, "strongest_bragg_peak_of_the_cations": 0.533, "barriers_ev": {"electrons": 0.218, "holes": 2.262}, "r2scan_gap_at_one_k_point_ev": 2.41, "largest_force_left_ev_angstrom": 0.116, "structure_from_learned_potential": {"lattice_angstrom": [[9.228, 5.328, 0.0], [-9.228, 5.328, 0.0], [0.0, 0.0, 44.651]], "sites_fractional": [["Si", 0.0022, 0.5059, 0.613], ["Si", 0.1672, 0.836, 0.6147], ["Si", 0.9983, 0.0062, 0.6157], ["Si", 0.1682, 0.3402, 0.6132], ["Si", 0.3383, 0.6736, 0.6146], ["Si", 0.3292, 0.167, 0.6156], ["Si", 0.5004, 0.5003, 0.6155], ["Si", 0.6655, 0.8328, 0.6137], ["Si", 0.5051, 0.0052, 0.6149], ["Si", 0.6725, 0.3376, 0.6133], ["Si", 0.8258, 0.6616, 0.6125], ["Si", 0.8383, 0.1783, 0.6137], ["C", 0.1701, 0.6713, 0.6001], ["C", 0.3348, 0.003, 0.6011], ["C", 0.1656, 0.1699, 0.6006], ["C", 0.3366, 0.5051, 0.6004], ["C", 0.5018, 0.8377, 0.6], ["C", 0.4999, 0.3332, 0.6012], ["C", 0.663, 0.6665, 0.5992], ["C", 0.8327, 0.0046, 0.6009], ["C", 0.6689, 0.17, 0.5995], ["C", 0.8359, 0.5022, 0.5984], ["C", 0.998, 0.8361, 0.6015], ["C", 0.0033, 0.3401, 0.5989], ["Si", 0.1674, 0.6676, 0.5576], ["Si", 0.3338, 0.0007, 0.5581], ["Si", 0.1664, 0.1669, 0.5578], ["Si", 0.3343, 0.5012, 0.5577], ["Si", 0.5001, 0.834, 0.5576], ["Si", 0.4996, 0.3331, 0.5581], ["Si", 0.6654, 0.6663, 0.5573], ["Si", 0.8333, 0.0008, 0.5579], ["Si", 0.6668, 0.1669, 0.5574], ["Si", 0.8338, 0.5001, 0.5568], ["Si", 0.9997, 0.8342, 0.5581], ["Si", 0.0004, 0.3344, 0.557], ["C", 0.1667, 0.5, 0.5434], ["C", 0.3333, 0.8333, 0.5434], ["C", 0.1667, 1.0, 0.5434], ["C", 0.3333, 0.3333, 0.5434], ["C", 0.5, 0.6667, 0.5434], ["C", 0.5, 0.1667, 0.5434], ["C", 0.6667, 0.5, 0.5434], ["C", 0.8333, 0.8333, 0.5434], ["C", 0.6667, 1.0, 0.5434], ["C", 0.8333, 0.3333, 0.5434], ["C", 0.0, 0.6667, 0.5434], ["C", 0.0, 0.1667, 0.5434], ["Si", 0.1667, 0.5, 0.501], ["Si", 0.3333, 0.8333, 0.501], ["Si", 0.1667, 1.0, 0.501], ["Si", 0.3333, 0.3333, 0.501], ["Si", 0.5, 0.6667, 0.501], ["Si", 0.5, 0.1667, 0.501], ["Si", 0.6667, 0.5, 0.501], ["Si", 0.8333, 0.8333, 0.501], ["Si", 0.6667, 1.0, 0.501], ["Si", 0.8333, 0.3333, 0.501], ["Si", 0.0, 0.6667, 0.501], ["Si", 0.0, 0.1667, 0.501], ["C", 0.1667, 0.6667, 0.4868], ["C", 0.3333, 0.0, 0.4868], ["C", 0.1667, 0.1667, 0.4868], ["C", 0.3333, 0.5, 0.4868], ["C", 0.5, 0.8333, 0.4868], ["C", 0.5, 0.3333, 0.4868], ["C", 0.6667, 0.6667, 0.4868], ["C", 0.8333, 0.0, 0.4868], ["C", 0.6667, 0.1667, 0.4868], ["C", 0.8333, 0.5, 0.4868], ["C", 0.0, 0.8333, 0.4868], ["C", 0.0, 0.3333, 0.4868], ["Si", 0.1667, 0.6667, 0.4446], ["Si", 0.3333, 0.0, 0.4446], ["Si", 0.1667, 0.1667, 0.4446], ["Si", 0.3333, 0.5, 0.4446], ["Si", 0.5, 0.8333, 0.4446], ["Si", 0.5, 0.3333, 0.4446], ["Si", 0.6667, 0.6667, 0.4446], ["Si", 0.8333, 0.0, 0.4446], ["Si", 0.6667, 0.1667, 0.4446], ["Si", 0.8333, 0.5, 0.4446], ["Si", 0.0, 0.8333, 0.4446], ["Si", 0.0, 0.3333, 0.4446], ["C", 1.0, 0.5, 0.4306], ["C", 0.1667, 0.8333, 0.4306], ["C", 0.0, 0.0, 0.4306], ["C", 0.1667, 0.3333, 0.4306], ["C", 0.3333, 0.6667, 0.4306], ["C", 0.3333, 0.1667, 0.4306], ["C", 0.5, 0.5, 0.4306], ["C", 0.6667, 0.8333, 0.4306], ["C", 0.5, 1.0, 0.4306], ["C", 0.6667, 0.3333, 0.4306], ["C", 0.8333, 0.6667, 0.4306], ["C", 0.8333, 0.1667, 0.4306], ["Si", 1.0, 0.5, 0.3882], ["Si", 0.1667, 0.8333, 0.3882], ["Si", 0.0, 0.0, 0.3882], ["Si", 0.1667, 0.3333, 0.3882], ["Si", 0.3333, 0.6667, 0.3882], ["Si", 0.3333, 0.1667, 0.3882], ["Si", 0.5, 0.5, 0.3882], ["Si", 0.6667, 0.8333, 0.3882], ["Si", 0.5, 1.0, 0.3882], ["Si", 0.6667, 0.3333, 0.3882], ["Si", 0.8333, 0.6667, 0.3882], ["Si", 0.8333, 0.1667, 0.3882], ["C", 0.1667, 0.6667, 0.3741], ["C", 0.3333, 0.0, 0.3741], ["C", 0.1667, 0.1667, 0.3741], ["C", 0.3333, 0.5, 0.3741], ["C", 0.5, 0.8333, 0.3741], ["C", 0.5, 0.3333, 0.3741], ["C", 0.6667, 0.6667, 0.3741], ["C", 0.8333, 0.0, 0.3741], ["C", 0.6667, 0.1667, 0.3741], ["C", 0.8333, 0.5, 0.3741], ["C", 0.0, 0.8333, 0.3741], ["C", 0.0, 0.3333, 0.3741], ["H", 0.1667, 0.6667, 0.3501], ["H", 0.3333, 0.0, 0.3501], ["H", 0.1667, 0.1667, 0.3501], ["H", 0.3333, 0.5, 0.3501], ["H", 0.5, 0.8333, 0.3501], ["H", 0.5, 0.3333, 0.3501], ["H", 0.6667, 0.6667, 0.3501], ["H", 0.8333, 0.0, 0.3501], ["H", 0.6667, 0.1667, 0.3501], ["H", 0.8333, 0.5, 0.3501], ["H", 0.0, 0.8333, 0.3501], ["H", 0.0, 0.3333, 0.3501], ["Si", 0.9993, 0.4997, 0.9995], ["Si", 0.1636, 0.831, 0.9995], ["Si", 0.9986, 0.9997, 0.9998], ["Si", 0.1663, 0.3304, 0.9994], ["Si", 0.3339, 0.668, 0.9989], ["Si", 0.3325, 0.1666, 0.0008], ["Si", 0.5016, 0.5026, 0.0006], ["Si", 0.6667, 0.8362, 0.0001], ["Si", 0.4971, 0.9992, 0.0001], ["Si", 0.6667, 0.3334, 0.9988], ["Si", 0.8281, 0.6616, 0.0011], ["Si", 0.8285, 0.1649, 0.999], ["C", 0.1668, 0.6663, 0.0133], ["C", 0.3307, 0.9988, 0.0139], ["C", 0.1657, 0.1655, 0.0142], ["C", 0.3315, 0.4994, 0.0133], ["C", 0.4986, 0.8335, 0.0139], ["C", 0.5003, 0.3343, 0.0136], ["C", 0.6648, 0.6686, 0.0147], ["C", 0.833, 0.0018, 0.0137], ["C", 0.6645, 0.1657, 0.0136], ["C", 0.8326, 0.4973, 0.0145], ["C", 0.9977, 0.8321, 0.0136], ["C", 0.9986, 0.3308, 0.0127], ["Si", 0.1668, 0.6667, 0.056], ["Si", 0.3328, 0.9996, 0.0564], ["Si", 0.1664, 0.1665, 0.0565], ["Si", 0.3328, 0.5, 0.0561], ["Si", 0.4996, 0.8332, 0.0563], ["Si", 0.5005, 0.3337, 0.0562], ["Si", 0.6662, 0.6671, 0.0567], ["Si", 0.8333, 0.0005, 0.0563], ["Si", 0.6666, 0.1666, 0.0561], ["Si", 0.8332, 0.4992, 0.0564], ["Si", 0.9998, 0.8332, 0.0562], ["Si", 0.9995, 0.3326, 0.0559], ["C", 0.1667, 0.5, 0.0704], ["C", 0.3333, 0.8333, 0.0704], ["C", 0.1667, 1.0, 0.0704], ["C", 0.3333, 0.3333, 0.0704], ["C", 0.5, 0.6667, 0.0704], ["C", 0.5, 0.1667, 0.0704], ["C", 0.6667, 0.5, 0.0704], ["C", 0.8333, 0.8333, 0.0704], ["C", 0.6667, 1.0, 0.0704], ["C", 0.8333, 0.3333, 0.0704], ["C", 0.0, 0.6667, 0.0704], ["C", 0.0, 0.1667, 0.0704], ["Si", 0.1667, 0.5, 0.1128], ["Si", 0.3333, 0.8333, 0.1128], ["Si", 0.1667, 1.0, 0.1128], ["Si", 0.3333, 0.3333, 0.1128], ["Si", 0.5, 0.6667, 0.1128], ["Si", 0.5, 0.1667, 0.1128], ["Si", 0.6667, 0.5, 0.1128], ["Si", 0.8333, 0.8333, 0.1128], ["Si", 0.6667, 1.0, 0.1128], ["Si", 0.8333, 0.3333, 0.1128], ["Si", 0.0, 0.6667, 0.1128], ["Si", 0.0, 0.1667, 0.1128], ["C", 0.1667, 0.6667, 0.1269], ["C", 0.3333, 0.0, 0.1269], ["C", 0.1667, 0.1667, 0.1269], ["C", 0.3333, 0.5, 0.1269], ["C", 0.5, 0.8333, 0.1269], ["C", 0.5, 0.3333, 0.1269], ["C", 0.6667, 0.6667, 0.1269], ["C", 0.8333, 0.0, 0.1269], ["C", 0.6667, 0.1667, 0.1269], ["C", 0.8333, 0.5, 0.1269], ["C", 0.0, 0.8333, 0.1269], ["C", 0.0, 0.3333, 0.1269], ["Si", 0.1667, 0.6667, 0.1692], ["Si", 0.3333, 0.0, 0.1692], ["Si", 0.1667, 0.1667, 0.1692], ["Si", 0.3333, 0.5, 0.1692], ["Si", 0.5, 0.8333, 0.1692], ["Si", 0.5, 0.3333, 0.1692], ["Si", 0.6667, 0.6667, 0.1692], ["Si", 0.8333, 0.0, 0.1692], ["Si", 0.6667, 0.1667, 0.1692], ["Si", 0.8333, 0.5, 0.1692], ["Si", 0.0, 0.8333, 0.1692], ["Si", 0.0, 0.3333, 0.1692], ["C", 1.0, 0.5, 0.1831], ["C", 0.1667, 0.8333, 0.1831], ["C", 0.0, 0.0, 0.1831], ["C", 0.1667, 0.3333, 0.1831], ["C", 0.3333, 0.6667, 0.1831], ["C", 0.3333, 0.1667, 0.1831], ["C", 0.5, 0.5, 0.1831], ["C", 0.6667, 0.8333, 0.1831], ["C", 0.5, 1.0, 0.1831], ["C", 0.6667, 0.3333, 0.1831], ["C", 0.8333, 0.6667, 0.1831], ["C", 0.8333, 0.1667, 0.1831], ["Si", 1.0, 0.5, 0.2256], ["Si", 0.1667, 0.8333, 0.2256], ["Si", 0.0, 0.0, 0.2256], ["Si", 0.1667, 0.3333, 0.2256], ["Si", 0.3333, 0.6667, 0.2256], ["Si", 0.3333, 0.1667, 0.2256], ["Si", 0.5, 0.5, 0.2256], ["Si", 0.6667, 0.8333, 0.2256], ["Si", 0.5, 1.0, 0.2256], ["Si", 0.6667, 0.3333, 0.2256], ["Si", 0.8333, 0.6667, 0.2256], ["Si", 0.8333, 0.1667, 0.2256], ["C", 0.1667, 0.6667, 0.2397], ["C", 0.3333, 0.0, 0.2397], ["C", 0.1667, 0.1667, 0.2397], ["C", 0.3333, 0.5, 0.2397], ["C", 0.5, 0.8333, 0.2397], ["C", 0.5, 0.3333, 0.2397], ["C", 0.6667, 0.6667, 0.2397], ["C", 0.8333, 0.0, 0.2397], ["C", 0.6667, 0.1667, 0.2397], ["C", 0.8333, 0.5, 0.2397], ["C", 0.0, 0.8333, 0.2397], ["C", 0.0, 0.3333, 0.2397], ["H", 0.1667, 0.6667, 0.2636], ["H", 0.3333, 0.0, 0.2636], ["H", 0.1667, 0.1667, 0.2636], ["H", 0.3333, 0.5, 0.2636], ["H", 0.5, 0.8333, 0.2636], ["H", 0.5, 0.3333, 0.2636], ["H", 0.6667, 0.6667, 0.2636], ["H", 0.8333, 0.0, 0.2636], ["H", 0.6667, 0.1667, 0.2636], ["H", 0.8333, 0.5, 0.2636], ["H", 0.0, 0.8333, 0.2636], ["H", 0.0, 0.3333, 0.2636], ["O", 0.2074, 0.6698, 0.712], ["Sc", 0.8536, 0.3835, 0.6822], ["La", 0.144, 0.0362, 0.8675], ["La", 0.5111, 0.3019, 0.6827], ["O", 0.7049, 0.0272, 0.8489], ["La", 0.4116, 0.4652, 0.8639], ["O", 0.5015, 0.5089, 0.9634], ["O", 0.8864, 0.6874, 0.7661], ["O", 0.3895, 0.7549, 0.8072], ["O", 0.5807, 0.0302, 0.7865], ["O", 0.5796, 0.4689, 0.7806], ["O", 0.4117, 0.0939, 0.8476], ["O", 0.878, 0.5525, 0.7117], ["O", 0.007, 0.5108, 0.6503], ["Sc", 0.2354, 0.0279, 0.7524], ["O", 0.7955, 0.7153, 0.8838], ["O", 0.8515, 0.2049, 0.6502], ["O", 0.6774, 0.2155, 0.7022], ["Sc", 0.1748, 0.523, 0.6746], ["Sc", 0.6289, 0.1128, 0.7415], ["O", 0.063, 0.5239, 0.7661], ["O", 0.1634, 0.2612, 0.8577], ["O", 0.3455, 0.6718, 0.9617], ["O", 0.5394, 0.8954, 0.7187], ["La", 0.9294, 0.7918, 0.9289], ["O", 0.0308, 0.9877, 0.7734], ["La", 0.9519, 0.7938, 0.6788], ["La", 0.1205, 0.6235, 0.8177], ["O", 0.7135, 0.2138, 0.9031], ["O", 0.4153, 0.6239, 0.7568], ["O", 0.9969, 0.0067, 0.963], ["O", 0.3329, 0.1688, 0.9636], ["La", 0.342, 0.9014, 0.6895], ["O", 0.8205, 0.1614, 0.9608], ["O", 0.0021, 0.4975, 0.963], ["O", 0.5673, 0.4781, 0.721], ["Sc", 0.2189, 0.5176, 0.7384], ["Sc", 0.3971, 0.3816, 0.7523], ["O", 0.0112, 0.3618, 0.7059], ["O", 0.1236, 0.8835, 0.7184], ["O", 0.3141, 0.1634, 0.6527], ["Sc", 0.9147, 0.8173, 0.8037], ["O", 0.305, 0.2066, 0.7219], ["La", 0.4476, 0.8643, 0.858], ["La", 0.1345, 0.2114, 0.6907], ["O", 0.1708, 0.3165, 0.9619], ["O", 0.2441, 0.6482, 0.8677], ["Sc", 0.4065, 0.8453, 0.7665], ["Sc", 0.0558, 0.6909, 0.7414], ["La", 0.9211, 0.249, 0.8652], ["Sc", 0.7484, 0.0194, 0.8059], ["Sc", 0.8386, 0.5605, 0.8654], ["O", 0.1656, 0.8342, 0.6514], ["Sc", 0.8435, 0.9177, 0.7489], ["Sc", 0.5054, 0.6456, 0.7997], ["La", 0.5574, 0.2596, 0.8066], ["O", 0.6644, 0.8439, 0.9633], ["Sc", 0.7541, 0.8656, 0.8696], ["O", 0.416, 0.0287, 0.7403], ["La", 0.5377, 0.6564, 0.6917], ["O", 0.9279, 0.0318, 0.8999], ["O", 0.9223, 0.9668, 0.8346], ["O", 0.7937, 0.846, 0.7082], ["O", 0.3009, 0.4652, 0.7024], ["O", 0.3659, 0.5125, 0.9129], ["O", 0.5917, 0.8427, 0.9041], ["O", 0.7997, 0.6347, 0.6481], ["O", 0.4984, 0.4921, 0.6523], ["O", 0.3402, 0.2012, 0.7822], ["O", 0.6226, 0.3946, 0.8569], ["La", 0.7308, 0.0198, 0.6819], ["O", 0.7389, 0.3175, 0.7633], ["O", 0.7245, 0.8296, 0.7864], ["O", 0.9851, 0.7311, 0.8345], ["O", 0.3509, 0.4531, 0.8138], ["O", 0.4491, 0.0017, 0.9054], ["O", 0.3759, 0.2442, 0.9019], ["O", 0.1571, 0.9219, 0.9067], ["O", 0.5728, 0.7114, 0.8446], ["O", 0.1646, 0.8323, 0.9626], ["O", 0.9203, 0.2229, 0.8029], ["Sc", 0.8335, 0.3743, 0.9343], ["O", 0.8113, 0.6463, 0.9655], ["Sc", 0.5269, 0.2068, 0.8834], ["Sc", 0.9359, 0.3057, 0.7608], ["O", 0.8205, 0.0931, 0.7454], ["O", 0.1674, 0.3541, 0.6499], ["O", 0.9169, 0.5523, 0.9065], ["O", 0.208, 0.8232, 0.7738], ["Sc", 0.5155, 0.6847, 0.9379], ["La", 0.1672, 0.5849, 0.9183], ["La", 0.1437, 0.2188, 0.8042], ["O", 0.343, 0.6802, 0.6522], ["O", 0.9935, 0.0148, 0.653], ["O", 0.6724, 0.33, 0.9625], ["O", 0.0083, 0.3384, 0.9136], ["Sc", 0.623, 0.0219, 0.9285], ["O", 0.5178, 0.008, 0.6516], ["Sc", 0.3527, 0.3442, 0.9385], ["O", 0.1544, 0.3217, 0.7573], ["Sc", 0.3146, 1.0, 0.9378], ["Sc", 0.733, 0.5016, 0.7482], ["Sc", 0.9852, 0.1609, 0.9368], ["O", 0.4886, 0.9981, 0.9632], ["O", 0.6918, 0.3451, 0.6496], ["O", 0.6588, 0.8234, 0.6504], ["O", 0.9241, 0.4478, 0.8449]]}, "structure_after_r2scan": {"lattice_angstrom": [[9.228, 5.328, 0.0], [-9.228, 5.328, 0.0], [0.0, 0.0, 44.651]], "sites_fractional": [["Si", 0.0027, 0.5043, 0.6133], ["Si", 0.1691, 0.835, 0.6142], ["Si", 0.9971, 0.0021, 0.6159], ["Si", 0.1669, 0.3366, 0.6129], ["Si", 0.3368, 0.6705, 0.6144], ["Si", 0.3281, 0.1648, 0.6148], ["Si", 0.4991, 0.497, 0.6147], ["Si", 0.6635, 0.8306, 0.6132], ["Si", 0.5038, 0.0045, 0.6144], ["Si", 0.6735, 0.3363, 0.6127], ["Si", 0.8236, 0.6604, 0.6126], ["Si", 0.8369, 0.1758, 0.613], ["C", 0.1696, 0.6693, 0.6], ["C", 0.3342, 0.002, 0.6004], ["C", 0.164, 0.1671, 0.6004], ["C", 0.3352, 0.5024, 0.6002], ["C", 0.5001, 0.8359, 0.5999], ["C", 0.5001, 0.3311, 0.6008], ["C", 0.6619, 0.6649, 0.5988], ["C", 0.8322, 0.0023, 0.601], ["C", 0.6684, 0.1687, 0.599], ["C", 0.8365, 0.5022, 0.5986], ["C", 0.9978, 0.8336, 0.6017], ["C", 0.0027, 0.3383, 0.5988], ["Si", 0.1673, 0.667, 0.5576], ["Si", 0.3337, 0.0005, 0.5579], ["Si", 0.1659, 0.1663, 0.5578], ["Si", 0.334, 0.5008, 0.5577], ["Si", 0.4996, 0.8335, 0.5576], ["Si", 0.4998, 0.3325, 0.5579], ["Si", 0.6651, 0.666, 0.5571], ["Si", 0.8332, 0.0004, 0.5579], ["Si", 0.6666, 0.1666, 0.5572], ["Si", 0.8342, 0.5002, 0.5569], ["Si", 0.9996, 0.8336, 0.5582], ["Si", 0.0004, 0.3344, 0.557], ["C", 0.1667, 0.5, 0.5434], ["C", 0.3333, 0.8333, 0.5434], ["C", 0.1667, 1.0, 0.5434], ["C", 0.3333, 0.3333, 0.5434], ["C", 0.5, 0.6667, 0.5434], ["C", 0.5, 0.1667, 0.5434], ["C", 0.6667, 0.5, 0.5434], ["C", 0.8333, 0.8333, 0.5434], ["C", 0.6667, 1.0, 0.5434], ["C", 0.8333, 0.3333, 0.5434], ["C", 0.0, 0.6667, 0.5434], ["C", 0.0, 0.1667, 0.5434], ["Si", 0.1667, 0.5, 0.501], ["Si", 0.3333, 0.8333, 0.501], ["Si", 0.1667, 1.0, 0.501], ["Si", 0.3333, 0.3333, 0.501], ["Si", 0.5, 0.6667, 0.501], ["Si", 0.5, 0.1667, 0.501], ["Si", 0.6667, 0.5, 0.501], ["Si", 0.8333, 0.8333, 0.501], ["Si", 0.6667, 1.0, 0.501], ["Si", 0.8333, 0.3333, 0.501], ["Si", 0.0, 0.6667, 0.501], ["Si", 0.0, 0.1667, 0.501], ["C", 0.1667, 0.6667, 0.4868], ["C", 0.3333, 0.0, 0.4868], ["C", 0.1667, 0.1667, 0.4868], ["C", 0.3333, 0.5, 0.4868], ["C", 0.5, 0.8333, 0.4868], ["C", 0.5, 0.3333, 0.4868], ["C", 0.6667, 0.6667, 0.4868], ["C", 0.8333, 0.0, 0.4868], ["C", 0.6667, 0.1667, 0.4868], ["C", 0.8333, 0.5, 0.4868], ["C", 0.0, 0.8333, 0.4868], ["C", 0.0, 0.3333, 0.4868], ["Si", 0.1667, 0.6667, 0.4446], ["Si", 0.3333, 0.0, 0.4446], ["Si", 0.1667, 0.1667, 0.4446], ["Si", 0.3333, 0.5, 0.4446], ["Si", 0.5, 0.8333, 0.4446], ["Si", 0.5, 0.3333, 0.4446], ["Si", 0.6667, 0.6667, 0.4446], ["Si", 0.8333, 0.0, 0.4446], ["Si", 0.6667, 0.1667, 0.4446], ["Si", 0.8333, 0.5, 0.4446], ["Si", 0.0, 0.8333, 0.4446], ["Si", 0.0, 0.3333, 0.4446], ["C", 1.0, 0.5, 0.4306], ["C", 0.1667, 0.8333, 0.4306], ["C", 0.0, 0.0, 0.4306], ["C", 0.1667, 0.3333, 0.4306], ["C", 0.3333, 0.6667, 0.4306], ["C", 0.3333, 0.1667, 0.4306], ["C", 0.5, 0.5, 0.4306], ["C", 0.6667, 0.8333, 0.4306], ["C", 0.5, 1.0, 0.4306], ["C", 0.6667, 0.3333, 0.4306], ["C", 0.8333, 0.6667, 0.4306], ["C", 0.8333, 0.1667, 0.4306], ["Si", 1.0, 0.5, 0.3882], ["Si", 0.1667, 0.8333, 0.3882], ["Si", 0.0, 0.0, 0.3882], ["Si", 0.1667, 0.3333, 0.3882], ["Si", 0.3333, 0.6667, 0.3882], ["Si", 0.3333, 0.1667, 0.3882], ["Si", 0.5, 0.5, 0.3882], ["Si", 0.6667, 0.8333, 0.3882], ["Si", 0.5, 1.0, 0.3882], ["Si", 0.6667, 0.3333, 0.3882], ["Si", 0.8333, 0.6667, 0.3882], ["Si", 0.8333, 0.1667, 0.3882], ["C", 0.1667, 0.6667, 0.3741], ["C", 0.3333, 0.0, 0.3741], ["C", 0.1667, 0.1667, 0.3741], ["C", 0.3333, 0.5, 0.3741], ["C", 0.5, 0.8333, 0.3741], ["C", 0.5, 0.3333, 0.3741], ["C", 0.6667, 0.6667, 0.3741], ["C", 0.8333, 0.0, 0.3741], ["C", 0.6667, 0.1667, 0.3741], ["C", 0.8333, 0.5, 0.3741], ["C", 0.0, 0.8333, 0.3741], ["C", 0.0, 0.3333, 0.3741], ["H", 0.1667, 0.6667, 0.3501], ["H", 0.3333, 0.0, 0.3501], ["H", 0.1667, 0.1667, 0.3501], ["H", 0.3333, 0.5, 0.3501], ["H", 0.5, 0.8333, 0.3501], ["H", 0.5, 0.3333, 0.3501], ["H", 0.6667, 0.6667, 0.3501], ["H", 0.8333, 0.0, 0.3501], ["H", 0.6667, 0.1667, 0.3501], ["H", 0.8333, 0.5, 0.3501], ["H", 0.0, 0.8333, 0.3501], ["H", 0.0, 0.3333, 0.3501], ["Si", 0.0001, 0.4982, 0.9996], ["Si", 0.1649, 0.83, 0.9993], ["Si", 0.9996, 0.9977, 0.0001], ["Si", 0.1676, 0.3289, 0.9994], ["Si", 0.3349, 0.6662, 0.9989], ["Si", 0.3328, 0.1646, 0.0013], ["Si", 0.5022, 0.5003, 0.0011], ["Si", 0.667, 0.8351, 0.9999], ["Si", 0.4985, 0.9984, 0.0003], ["Si", 0.6674, 0.3323, 0.999], ["Si", 0.8289, 0.6606, 0.0009], ["Si", 0.8297, 0.1639, 0.9996], ["C", 0.1677, 0.6651, 0.0131], ["C", 0.3317, 0.9973, 0.014], ["C", 0.1662, 0.1641, 0.0144], ["C", 0.3324, 0.4982, 0.0133], ["C", 0.4992, 0.8323, 0.0139], ["C", 0.5009, 0.3326, 0.0139], ["C", 0.6656, 0.6676, 0.0145], ["C", 0.8335, 0.0001, 0.0137], ["C", 0.6655, 0.1649, 0.0138], ["C", 0.8336, 0.4968, 0.0144], ["C", 0.9987, 0.8306, 0.0136], ["C", 0.9998, 0.33, 0.0129], ["Si", 0.1669, 0.6665, 0.0559], ["Si", 0.3328, 0.9992, 0.0564], ["Si", 0.1664, 0.1662, 0.0565], ["Si", 0.3328, 0.4996, 0.0561], ["Si", 0.4997, 0.8329, 0.0562], ["Si", 0.5006, 0.3334, 0.0563], ["Si", 0.6663, 0.667, 0.0565], ["Si", 0.8332, 0.0, 0.0562], ["Si", 0.6667, 0.1665, 0.0562], ["Si", 0.8333, 0.4991, 0.0563], ["Si", 1.0, 0.8329, 0.0561], ["Si", 0.9998, 0.3324, 0.0559], ["C", 0.1667, 0.5, 0.0704], ["C", 0.3333, 0.8333, 0.0704], ["C", 0.1667, 1.0, 0.0704], ["C", 0.3333, 0.3333, 0.0704], ["C", 0.5, 0.6667, 0.0704], ["C", 0.5, 0.1667, 0.0704], ["C", 0.6667, 0.5, 0.0704], ["C", 0.8333, 0.8333, 0.0704], ["C", 0.6667, 1.0, 0.0704], ["C", 0.8333, 0.3333, 0.0704], ["C", 0.0, 0.6667, 0.0704], ["C", 0.0, 0.1667, 0.0704], ["Si", 0.1667, 0.5, 0.1128], ["Si", 0.3333, 0.8333, 0.1128], ["Si", 0.1667, 1.0, 0.1128], ["Si", 0.3333, 0.3333, 0.1128], ["Si", 0.5, 0.6667, 0.1128], ["Si", 0.5, 0.1667, 0.1128], ["Si", 0.6667, 0.5, 0.1128], ["Si", 0.8333, 0.8333, 0.1128], ["Si", 0.6667, 1.0, 0.1128], ["Si", 0.8333, 0.3333, 0.1128], ["Si", 0.0, 0.6667, 0.1128], ["Si", 0.0, 0.1667, 0.1128], ["C", 0.1667, 0.6667, 0.1269], ["C", 0.3333, 0.0, 0.1269], ["C", 0.1667, 0.1667, 0.1269], ["C", 0.3333, 0.5, 0.1269], ["C", 0.5, 0.8333, 0.1269], ["C", 0.5, 0.3333, 0.1269], ["C", 0.6667, 0.6667, 0.1269], ["C", 0.8333, 0.0, 0.1269], ["C", 0.6667, 0.1667, 0.1269], ["C", 0.8333, 0.5, 0.1269], ["C", 0.0, 0.8333, 0.1269], ["C", 0.0, 0.3333, 0.1269], ["Si", 0.1667, 0.6667, 0.1692], ["Si", 0.3333, 0.0, 0.1692], ["Si", 0.1667, 0.1667, 0.1692], ["Si", 0.3333, 0.5, 0.1692], ["Si", 0.5, 0.8333, 0.1692], ["Si", 0.5, 0.3333, 0.1692], ["Si", 0.6667, 0.6667, 0.1692], ["Si", 0.8333, 0.0, 0.1692], ["Si", 0.6667, 0.1667, 0.1692], ["Si", 0.8333, 0.5, 0.1692], ["Si", 0.0, 0.8333, 0.1692], ["Si", 0.0, 0.3333, 0.1692], ["C", 1.0, 0.5, 0.1831], ["C", 0.1667, 0.8333, 0.1831], ["C", 0.0, 0.0, 0.1831], ["C", 0.1667, 0.3333, 0.1831], ["C", 0.3333, 0.6667, 0.1831], ["C", 0.3333, 0.1667, 0.1831], ["C", 0.5, 0.5, 0.1831], ["C", 0.6667, 0.8333, 0.1831], ["C", 0.5, 1.0, 0.1831], ["C", 0.6667, 0.3333, 0.1831], ["C", 0.8333, 0.6667, 0.1831], ["C", 0.8333, 0.1667, 0.1831], ["Si", 1.0, 0.5, 0.2256], ["Si", 0.1667, 0.8333, 0.2256], ["Si", 0.0, 0.0, 0.2256], ["Si", 0.1667, 0.3333, 0.2256], ["Si", 0.3333, 0.6667, 0.2256], ["Si", 0.3333, 0.1667, 0.2256], ["Si", 0.5, 0.5, 0.2256], ["Si", 0.6667, 0.8333, 0.2256], ["Si", 0.5, 1.0, 0.2256], ["Si", 0.6667, 0.3333, 0.2256], ["Si", 0.8333, 0.6667, 0.2256], ["Si", 0.8333, 0.1667, 0.2256], ["C", 0.1667, 0.6667, 0.2397], ["C", 0.3333, 0.0, 0.2397], ["C", 0.1667, 0.1667, 0.2397], ["C", 0.3333, 0.5, 0.2397], ["C", 0.5, 0.8333, 0.2397], ["C", 0.5, 0.3333, 0.2397], ["C", 0.6667, 0.6667, 0.2397], ["C", 0.8333, 0.0, 0.2397], ["C", 0.6667, 0.1667, 0.2397], ["C", 0.8333, 0.5, 0.2397], ["C", 0.0, 0.8333, 0.2397], ["C", 0.0, 0.3333, 0.2397], ["H", 0.1667, 0.6667, 0.2636], ["H", 0.3333, 0.0, 0.2636], ["H", 0.1667, 0.1667, 0.2636], ["H", 0.3333, 0.5, 0.2636], ["H", 0.5, 0.8333, 0.2636], ["H", 0.5, 0.3333, 0.2636], ["H", 0.6667, 0.6667, 0.2636], ["H", 0.8333, 0.0, 0.2636], ["H", 0.6667, 0.1667, 0.2636], ["H", 0.8333, 0.5, 0.2636], ["H", 0.0, 0.8333, 0.2636], ["H", 0.0, 0.3333, 0.2636], ["O", 0.2091, 0.6507, 0.7124], ["Sc", 0.8538, 0.365, 0.681], ["La", 0.1563, 0.0057, 0.8627], ["La", 0.5139, 0.2854, 0.681], ["O", 0.7069, 0.0189, 0.8491], ["La", 0.4246, 0.4431, 0.8643], ["O", 0.5017, 0.5032, 0.9638], ["O", 0.8853, 0.6614, 0.7669], ["O", 0.378, 0.7397, 0.8118], ["O", 0.5921, 0.0072, 0.7863], ["O", 0.5831, 0.4254, 0.7797], ["O", 0.4122, 0.0746, 0.8483], ["O", 0.8858, 0.5357, 0.7114], ["O", 0.0106, 0.5084, 0.6508], ["Sc", 0.2332, 0.9978, 0.7534], ["O", 0.7943, 0.7035, 0.8847], ["O", 0.8496, 0.2024, 0.6494], ["O", 0.6764, 0.2013, 0.7022], ["Sc", 0.1774, 0.5114, 0.6756], ["Sc", 0.6317, 0.0831, 0.7399], ["O", 0.0724, 0.5032, 0.7658], ["O", 0.1749, 0.2322, 0.8574], ["O", 0.3472, 0.6674, 0.9615], ["O", 0.5566, 0.8858, 0.7119], ["La", 0.9348, 0.791, 0.9294], ["O", 0.0304, 0.9679, 0.7736], ["La", 0.963, 0.7748, 0.6784], ["La", 0.1128, 0.6033, 0.8187], ["O", 0.7176, 0.202, 0.9041], ["O", 0.4234, 0.6511, 0.7595], ["O", 0.9978, 0.0024, 0.9632], ["O", 0.3328, 0.165, 0.9642], ["La", 0.3523, 0.8842, 0.6888], ["O", 0.8223, 0.1605, 0.9613], ["O", 0.0019, 0.493, 0.9631], ["O", 0.57, 0.4562, 0.7207], ["Sc", 0.2399, 0.5128, 0.7399], ["Sc", 0.4004, 0.3404, 0.7517], ["O", 0.0087, 0.3366, 0.7059], ["O", 0.124, 0.8597, 0.7195], ["O", 0.3119, 0.1607, 0.6519], ["Sc", 0.9117, 0.7965, 0.8029], ["O", 0.3135, 0.1775, 0.7211], ["La", 0.4469, 0.8499, 0.8604], ["La", 0.148, 0.2011, 0.6891], ["O", 0.1732, 0.3146, 0.9619], ["O", 0.2265, 0.6489, 0.8693], ["Sc", 0.4008, 0.8309, 0.7711], ["Sc", 0.0566, 0.6668, 0.7415], ["La", 0.9244, 0.2307, 0.8667], ["Sc", 0.7622, 0.0027, 0.8073], ["Sc", 0.8394, 0.5475, 0.8666], ["O", 0.1744, 0.8348, 0.6509], ["Sc", 0.8437, 0.8945, 0.7482], ["Sc", 0.5002, 0.6418, 0.8022], ["La", 0.569, 0.2356, 0.8063], ["O", 0.6624, 0.843, 0.9629], ["Sc", 0.7527, 0.8539, 0.871], ["O", 0.4169, 0.9952, 0.7419], ["La", 0.55, 0.6462, 0.6897], ["O", 0.9017, 0.0216, 0.9021], ["O", 0.9164, 0.9503, 0.8341], ["O", 0.8017, 0.8234, 0.7076], ["O", 0.3095, 0.4579, 0.7024], ["O", 0.3714, 0.5033, 0.9119], ["O", 0.5864, 0.8273, 0.9043], ["O", 0.7925, 0.636, 0.6483], ["O", 0.495, 0.4825, 0.6513], ["O", 0.3406, 0.1696, 0.7833], ["O", 0.6233, 0.381, 0.8573], ["La", 0.7558, 0.0146, 0.6813], ["O", 0.7479, 0.2923, 0.7615], ["O", 0.7266, 0.8078, 0.7867], ["O", 0.9861, 0.72, 0.8357], ["O", 0.3579, 0.4433, 0.8143], ["O", 0.4523, 0.9896, 0.9062], ["O", 0.397, 0.2397, 0.9042], ["O", 0.1619, 0.9288, 0.9067], ["O", 0.5732, 0.6998, 0.8456], ["O", 0.1671, 0.8329, 0.9622], ["O", 0.9282, 0.204, 0.7996], ["Sc", 0.8323, 0.3655, 0.9353], ["O", 0.8118, 0.6468, 0.9652], ["Sc", 0.5349, 0.1929, 0.8841], ["Sc", 0.9401, 0.2881, 0.7565], ["O", 0.8292, 0.0722, 0.7414], ["O", 0.1651, 0.3455, 0.6497], ["O", 0.9172, 0.5435, 0.9073], ["O", 0.1986, 0.8041, 0.7762], ["Sc", 0.5149, 0.6741, 0.9384], ["La", 0.1667, 0.5764, 0.9192], ["La", 0.1497, 0.2063, 0.8037], ["O", 0.3383, 0.6722, 0.6521], ["O", 0.9913, 0.0058, 0.6534], ["O", 0.6727, 0.3291, 0.9627], ["O", 0.0122, 0.3308, 0.9136], ["Sc", 0.628, 0.0081, 0.9299], ["O", 0.5148, 0.0123, 0.651], ["Sc", 0.3564, 0.3378, 0.939], ["O", 0.1873, 0.3144, 0.7563], ["Sc", 0.3219, 0.0021, 0.938], ["Sc", 0.7362, 0.4755, 0.7472], ["Sc", 0.9847, 0.1555, 0.9379], ["O", 0.4921, 0.9982, 0.9634], ["O", 0.6979, 0.3454, 0.6491], ["O", 0.6554, 0.8193, 0.6499], ["O", 0.9144, 0.4249, 0.8453]]}, "definitions": "The barrier for holes is the channel's valence edge less the insulator's, and that for electrons is the insulator's conduction edge less the channel's. By our own rule, the glass's valence edge passes over one filled level for every 20 anions, which in oxides usually puts it 0.2 to 0.7 eV under the highest, and with nitrogen can put it further. Its conduction edge passes over up to as many empty levels that are spread over fewer than ten atoms.", "run_times": ["r²SCAN and HSE06 on the channel's crystal (8 atoms): 8 s on 16 vCPUs (Intel Xeon).", "melt, quench and vibrations of the glass with PET-MAD, 6 runs (100 atoms): 1,692 to 2,012 s each on 4 vCPUs (AMD EPYC).", "r²SCAN relaxation of the glass in the DFT code, 6 runs (100 atoms): 200 to 399 s each on 16 vCPUs (AMD EPYC, Intel Xeon).", "levels of the glass in the DFT code, once with HSE06 and twice with dielectric-dependent PBE0, 6 runs (100 atoms): 235 to 506 s each on 16 vCPUs (AMD EPYC, Intel Xeon).", "melt and quench of the insulator on the channel with PET-MAD, 10 runs (275 atoms): 928 to 2,354 s each on 16 vCPUs (AMD EPYC, Intel Xeon).", "r²SCAN relaxation of the stack in the DFT code, 10 runs (371 atoms): 235 to 701 s each on 16 vCPUs (AMD EPYC, Intel Xeon)."]}